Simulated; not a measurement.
{"series": "Exchange of hydroxide, oxide or water for H₄SiO₄, to give As(V) with n × silicate, at a net charge of −1", "what_changes": "the number of ligands, n", "about": "These values are gathered from the members' own records, and the series may have further members that aren't given here. A pair of members is compared in the methods that have both. The methods disagree on it if two put it in opposite orders, each by more than any stated margin, and it's otherwise too close to tell if one is within that margin. Signs are counted likewise. A percentage is null where the mean size is within the margin. Agreement between methods doesn't show that they're right.", "quantities": [{"quantity": "log₁₀ K of exchange, with 12 outer waters", "methods_and_checks": ["Single points in def2-TZVPD and SMD water, with any CCSD(T) in a local approximation (DLPNO) and near its basis limit, on B3LYP-D4's structures and vibrations of the lowest forms that a learned potential proposed, at 25 °C. Any CCSD(T) has ωB97M-V's outer waters. All methods share their arrangements, which scatter by about 6 kJ/mol a solute, so small differences between members may be chance. We found too few measured constants of this sort to check it. As a rough guide, this is the check of our binding constants. Against 553 binding constants that were measured, or follow from measured constants, ωB97M-V's values with 12 outer waters were 2.5 powers of ten off on average (50% of their mean size), with a mean error of +1.8."], "members": [{"member": "n = 1", "note": "[AsO₂(OH)₂]⁻ + H₄SiO₄ ⇌ [AsO₂(H₃SiO₄)(OH)]⁻ + H₂O.", "ωB97M-V": -2.1, "PBE0-D3(BJ)": -1.9, "r²SCAN-D4": -2.9, "CCSD(T)": -2.1}, {"member": "n = 2", "note": "[AsO₂(H₃SiO₄)(OH)]⁻ + H₄SiO₄ ⇌ [AsO₂(H₃SiO₄)₂]⁻ + H₂O.", "ωB97M-V": -3.3, "PBE0-D3(BJ)": -4.1, "r²SCAN-D4": -4.8, "CCSD(T)": -3.4}], "agreement": {"margin": 0.5, "all methods": {"on_each_member's_sign": {"agree": 2, "disagree": 0}, "on_each_pair's_order": {"agree": 1, "disagree": 0}}, "PBE0-D3(BJ) against ωB97M-V": {"on_each_member's_sign": {"agree": 2, "disagree": 0}, "on_each_pair's_order": {"agree": 1, "disagree": 0}, "mean_difference": -0.3, "mean_absolute_difference_as_percent_of_the_mean_size": 18.5, "mean_absolute_difference_in_changes_between_members_as_percent_of_their_mean_size": 83.3}, "r²SCAN-D4 against ωB97M-V": {"on_each_member's_sign": {"agree": 2, "disagree": 0}, "on_each_pair's_order": {"agree": 1, "disagree": 0}, "mean_difference": -1.15, "mean_absolute_difference_as_percent_of_the_mean_size": 42.6, "mean_absolute_difference_in_changes_between_members_as_percent_of_their_mean_size": 58.3}, "CCSD(T) against ωB97M-V": {"on_each_member's_sign": {"agree": 2, "disagree": 0}, "on_each_pair's_order": {"agree": 1, "disagree": 0}, "mean_difference": -0.05, "mean_absolute_difference_as_percent_of_the_mean_size": 1.9, "mean_absolute_difference_in_changes_between_members_as_percent_of_their_mean_size": 8.3}}}, {"quantity": "log₁₀ K of exchange, with no outer waters", "methods_and_checks": ["Single points in def2-TZVPD and SMD water, with any CCSD(T) in a local approximation (DLPNO) and near its basis limit, on B3LYP-D4's structures and vibrations of the lowest forms that a learned potential proposed, at 25 °C. Each species' form was chosen by ωB97M-V, allowing for outer waters, and so needn't be its lowest without them, or in another method. We found too few measured constants of this sort to check it. As a rough guide, this is the check of our binding constants. Against 553 binding constants that were measured, or follow from measured constants, ωB97M-V's values with no outer waters were 9.3 powers of ten off on average (185% of their mean size), with a mean error of +9.3."], "members": [{"member": "n = 1", "note": "[AsO₂(OH)₂]⁻ + H₄SiO₄ ⇌ [AsO₂(H₃SiO₄)(OH)]⁻ + H₂O.", "ωB97M-V": -0.4, "PBE0-D3(BJ)": -0.1, "r²SCAN-D4": -0.3, "LC-ωPBE-D3(BJ)": -0.2, "CCSD(T)": -0.5}, {"member": "n = 2", "note": "[AsO₂(H₃SiO₄)(OH)]⁻ + H₄SiO₄ ⇌ [AsO₂(H₃SiO₄)₂]⁻ + H₂O.", "ωB97M-V": -1.0, "PBE0-D3(BJ)": -0.5, "r²SCAN-D4": -0.7, "LC-ωPBE-D3(BJ)": -0.6, "CCSD(T)": -1.1}], "agreement": {"margin": 0.5, "all methods": {"on_each_member's_sign": {"agree": 0, "disagree": 0, "too_close_to_tell": 2}, "on_each_pair's_order": {"agree": 0, "disagree": 0, "too_close_to_tell": 1}}, "PBE0-D3(BJ) against ωB97M-V": {"on_each_member's_sign": {"agree": 0, "disagree": 0, "too_close_to_tell": 2}, "on_each_pair's_order": {"agree": 0, "disagree": 0, "too_close_to_tell": 1}, "mean_difference": 0.4, "mean_absolute_difference_as_percent_of_the_mean_size": 57.1, "mean_absolute_difference_in_changes_between_members_as_percent_of_their_mean_size": 33.3}, "r²SCAN-D4 against ωB97M-V": {"on_each_member's_sign": {"agree": 1, "disagree": 0, "too_close_to_tell": 1}, "on_each_pair's_order": {"agree": 0, "disagree": 0, "too_close_to_tell": 1}, "mean_difference": 0.2, "mean_absolute_difference_as_percent_of_the_mean_size": 28.6, "mean_absolute_difference_in_changes_between_members_as_percent_of_their_mean_size": 33.3}, "LC-ωPBE-D3(BJ) against ωB97M-V": {"on_each_member's_sign": {"agree": 1, "disagree": 0, "too_close_to_tell": 1}, "on_each_pair's_order": {"agree": 0, "disagree": 0, "too_close_to_tell": 1}, "mean_difference": 0.3, "mean_absolute_difference_as_percent_of_the_mean_size": 42.9, "mean_absolute_difference_in_changes_between_members_as_percent_of_their_mean_size": 33.3}, "CCSD(T) against ωB97M-V": {"on_each_member's_sign": {"agree": 1, "disagree": 0, "too_close_to_tell": 1}, "on_each_pair's_order": {"agree": 1, "disagree": 0}, "mean_difference": -0.1, "mean_absolute_difference_as_percent_of_the_mean_size": 14.3, "mean_absolute_difference_in_changes_between_members_as_percent_of_their_mean_size": 0.0}}}, {"quantity": "the product's shortest bond from the centre to that ligand, in Å", "methods_and_checks": ["B3LYP-D4 in C-PCM water, with no outer waters. Each species' form was chosen by ωB97M-V, allowing for outer waters, and so needn't be its lowest without them, or in another method."], "members": [{"member": "n = 1", "note": "In [AsO₂(H₃SiO₄)(OH)]⁻.", "B3LYP-D4": 1.787}, {"member": "n = 2", "note": "In [AsO₂(H₃SiO₄)₂]⁻.", "B3LYP-D4": 1.771}]}]}